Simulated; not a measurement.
{"formula": "C14H13ClHgN4O3", "space_group": "Cc", "property": "relaxed structure and formation energy", "method": {"name": "r²SCAN+rVV10", "program": "dft", "known_error": "On molecular and organic crystals with hydrogen in our tests, none with a Hubbard U, it put 14 formation energies 0.1 eV per atom below their measured enthalpies, and made volumes 5% too small, on average. Its competing phases and elements may have used any of our builds. Put on one zero, their energies agreed within 0.13 meV per atom in nine of ten, but about one magnetic run in fifty ended in another state."}, "notes": ["The values with spin–orbit coupling rest on a further run, with no atom moved. All the others leave it out.", "The hull is built from a list of measured and predicted phases of these elements, in the same method. Most of those were relaxed by a learned potential and then loosely by DFT, which in a few left the potential's cell as it was.", "The formation energy leaves out zero-point energy, which matters with so much hydrogen.", "The cohesive energy is relative to free atoms, and not to free molecules.", "An organic compound can lie far above the hull and still keep, since its bonds change only over high barriers.", "The groups are judged by their atoms' distances, and leave out bonds to metals.", "A label such as C1 counts that element's sites, in the structure's order.", "Our list of phases has no other structure of this formula, so none was compared."], "caution": "Some of these results are doubtful; see the notes after them.", "structure": {"cell": {"a": 13.448, "b": 15.379, "c": 7.541, "beta": 107.5}, "sites": [["Hg", "4a", -0.0036, 0.1363, -0.0073], ["C", "4a", 0.0607, 0.1435, 0.5141], ["C", "4a", 0.0796, 0.0541, 0.5264], ["C", "4a", 0.0993, 0.469, 0.2531], ["C", "4a", 0.1322, 0.1996, 0.4756], ["C", "4a", 0.1269, 0.444, 0.7451], ["C", "4a", 0.1619, 0.4017, 0.223], ["C", "4a", 0.1696, 0.0205, 0.49], ["C", "4a", 0.2226, 0.1666, 0.4474], ["C", "4a", 0.219, 0.4246, 0.7089], ["C", "4a", 0.241, 0.0775, 0.4519], ["C", "4a", 0.2535, 0.4215, 0.1853], ["C", "4a", 0.2589, 0.2025, 0.9682], ["C", "4a", 0.2705, 0.1054, 0.961], ["C", "4a", 0.2837, 0.4911, 0.6789], ["O", "4a", 0.1794, 0.067, 0.9951], ["O", "4a", 0.4489, 0.0092, 0.3169], ["O", "4a", 0.4847, 0.1284, 0.8179], ["N", "4a", 0.0049, 0.4484, 0.2978], ["N", "4a", 0.0108, 0.0044, 0.0674], ["N", "4a", 0.3713, 0.4642, 0.6347], ["N", "4a", 0.435, 0.4755, 0.1239], ["H", "4a", 0.0768, 0.3933, 0.769], ["H", "4a", 0.1162, 0.2687, 0.4683], ["H", "4a", 0.1364, 0.3352, 0.2246], ["H", "4a", 0.1888, 0.2248, 0.8622], ["H", "4a", 0.243, 0.3577, 0.702], ["H", "4a", 0.2554, 0.2228, 0.1047], ["H", "4a", 0.2805, 0.21, 0.4222], ["H", "4a", 0.2745, 0.084, 0.8254], ["H", "4a", 0.3007, 0.37, 0.1545], ["H", "4a", 0.3109, 0.0527, 0.427], ["H", "4a", 0.3268, 0.2329, 0.9431], ["H", "4a", 0.3398, 0.0822, 0.068], ["H", "4a", 0.4902, 0.3317, 0.0366], ["Cl", "4a", 0.4742, 0.2227, 0.3894]], "relaxed_in": "r²SCAN+rVV10", "before_relaxation": {"source": "a measured one from the Crystallography Open Database", "space_group": "Cc", "cell": {"a": 13.483, "b": 15.575, "c": 7.754, "beta": 107.64}, "sites": [["Hg", "4a", 0, 0.1331, 0], ["C", "4a", 0.0565, 0.1436, 0.5134], ["C", "4a", 0.0774, 0.0559, 0.5244], ["C", "4a", 0.1036, 0.4755, 0.2627], ["C", "4a", 0.1262, 0.2004, 0.4735], ["C", "4a", 0.1326, 0.4396, 0.7557], ["C", "4a", 0.1628, 0.4079, 0.2312], ["C", "4a", 0.1673, 0.0247, 0.486], ["C", "4a", 0.2157, 0.1695, 0.442], ["C", "4a", 0.2238, 0.4226, 0.7156], ["C", "4a", 0.2358, 0.0818, 0.4466], ["C", "4a", 0.2537, 0.4256, 0.1899], ["C", "4a", 0.2633, 0.1946, 0.9686], ["C", "4a", 0.2702, 0.0984, 0.9574], ["C", "4a", 0.2851, 0.4891, 0.6835], ["O", "4a", 0.1783, 0.0627, 0.9911], ["O", "4a", 0.4546, 0.017, 0.3295], ["O", "4a", 0.4863, 0.1187, 0.8262], ["N", "4a", 0.0081, 0.456, 0.3084], ["N", "4a", 0.0106, 0.0039, 0.0656], ["N", "4a", 0.3726, 0.4629, 0.634], ["N", "4a", 0.4334, 0.4754, 0.1216], ["H", "4a", 0.091, 0.3943, 0.7778], ["H", "4a", 0.1124, 0.2604, 0.4678], ["H", "4a", 0.1413, 0.3502, 0.2378], ["H", "4a", 0.2005, 0.2149, 0.8764], ["H", "4a", 0.245, 0.3647, 0.7099], ["H", "4a", 0.26, 0.2109, 0.0889], ["H", "4a", 0.2638, 0.2086, 0.4172], ["H", "4a", 0.2728, 0.0812, 0.836], ["H", "4a", 0.2945, 0.38, 0.166], ["H", "4a", 0.2967, 0.0612, 0.4227], ["H", "4a", 0.3248, 0.2208, 0.9479], ["H", "4a", 0.3339, 0.0772, 0.0488], ["H", "4a", 0.4947, 0.3354, 0.0331], ["Cl", "4a", 0.4794, 0.2276, 0.4098]]}}, "values": {"formation_energy_eV_per_atom": -0.069, "energy_above_hull_meV_per_atom": 384, "cohesive_energy_eV_per_atom": 4.74, "band_gap_eV": 1.38, "gap_is_direct": false, "least_direct_gap_eV": 1.4, "density_g_per_cm3": 2.33, "volume_Å3_per_atom": 10.33, "magnetic_order": "none", "formation_energy_with_spin_orbit_eV_per_atom": -0.069, "band_gap_with_spin_orbit_eV": 1.38, "least_direct_gap_with_spin_orbit_eV": 1.39, "covalent_groups_of_non_metals_per_formula_unit": {"C14H13N4O3": 1}, "dimensions_of_bonding": 0, "is_polar": true, "nearest_neighbours_Å": {"C–H": 1.08, "O–N": 1.23, "N–N": 1.28, "C–O": 1.35, "C–N": 1.38, "Hg–N": 2.1, "Hg–Cl": 2.29}, "neighbours": {"Hg": "2 N at 2.10 and 2.73 Å, 1 Cl at 2.29 Å and 1 O at 2.68 Å [HgN₂ClO, flat, with angles of 51 to 176°; 1 more N at 2.87 Å]", "C1, C4, C5, C6, C8, C9, C10 and C11": "1 H at 1.08 Å and 2 C at 1.38 to 1.41 Å (C–C–C 119 to 121°)", "C2, C3 and C14": "1 N at 1.38 to 1.44 Å and 2 C at 1.39 to 1.42 Å", "C7": "1 O at 1.35 Å and 2 C at 1.39 and 1.42 Å", "C12": "3 H at 1.09 Å and 1 C at 1.50 Å", "C13": "2 H at 1.09 Å (109° apart), 1 O at 1.45 Å and 1 C at 1.50 Å (O–C–C 107°)", "O1": "2 C at 1.35 and 1.45 Å (119° apart) and 1 Hg at 2.68 Å", "O2 and O3": "1 N at 1.23 to 1.24 Å", "N1": "2 O at 1.23 and 1.24 Å (123° apart) and 1 C at 1.44 Å", "N2": "1 N at 1.30 Å, 1 C at 1.39 Å (N–N–C 120°) and 1 Hg at 2.10 Å", "N3": "1 N at 1.28 Å, 1 C at 1.38 Å (N–N–C 116°) and 1 Hg at 2.73 Å", "N4": "2 N at 1.28 and 1.30 Å (112° apart)", "H1, H2, H3, H4, H5, H6, H7, H8, H9, H10, H11, H12 and H13": "1 C at 1.08 to 1.09 Å", "Cl": "1 Hg at 2.29 Å"}, "lowest_mixture_of_other_formulas": [{"formula": "NH4CH2O2N", "space_group": "Ibam", "share_of_atoms": 0.458, "formation_energy_eV_per_atom": -0.731, "structure_is_from": "the Materials Project"}, {"formula": "C", "share_of_atoms": 0.347}, {"formula": "NH4Cl", "space_group": "P-43m", "share_of_atoms": 0.167, "formation_energy_eV_per_atom": -0.706, "structure_is_from": "the Materials Project"}, {"formula": "Hg", "share_of_atoms": 0.028}], "energy_above_that_mixture_meV_per_atom": 384}, "measured": ["Measured at 120 K: a = 13.483 Å, b = 15.575 Å, c = 7.754 Å and β = 107.64° (Melardi et al., Acta Crystallographica E, 2010; COD 2227040). The relaxed volume is 4.2% smaller. In the measured cell, the relaxed fractional coordinates put every atom but H within 0.16 Å of its measured place, and every H within 0.26 Å. A measured place of H is often rough, above all where it was found with X-rays, which hardly see H and put it too near the atom that it is bonded to."], "notes_on_the_results": {"notes": ["DFT reaches this structure both by itself and after a learned potential has taken the relaxation's first steps. No distortion of lower symmetry was looked for, except any that an order of spins or orbitals brings, so the crystal may be unstable against one.", "The strongest bonds, judged by their lengths, form separate HgC₁₄O₃N₄H₁₃Cl groups, and the shortest contact between those is H–H at 2.19 Å. Between atoms other than H it is Hg–N at 3.16 Å.", "The formation energy is relative to solid Hg, graphite, O₂ molecules, N₂ molecules, H₂ molecules and Cl₂ molecules.", "No moments survive from a start with parallel spins.", "The band gap is indirect, from the zone-boundary point k = (0.5, 0.5, 0) to Γ. The least direct gap lies at the zone-boundary point k = (0.5, 0.5, 0). Here k is in the reciprocal axes of the conventional cell.", "In our tests on crystals of molecules, so narrow a gap in r²SCAN+rVV10 was typically 25 to 40% narrower than HSE06's, which may itself be too narrow."]}, "run_times": {"relaxation_and_ground_state": ["The learned potential PET-MAD, first guess at the structure, which DFT may not use (72 atoms): 56 s on 4 vCPUs (AMD EPYC).", "r²SCAN+rVV10 single point, 3 runs (72 atoms, 12 k-points): from 16 s to 50 s (spin-polarised) on 16 vCPUs (Intel Xeon), summing to 98 s.", "r²SCAN+rVV10 relaxation, 5 runs (72 atoms): from 11 s (12 k-points, 2 steps) to 1.9 min (12 k-points, 15 steps) on 16 vCPUs, summing to 5.1 min.", "r²SCAN+rVV10 single point with band energies, 2 runs (72 atoms, 12 k-points): 49 s (bands at 23 k-points) and 68 s (bands at 40 k-points) on 16 vCPUs (Intel Xeon).", "r²SCAN+rVV10+SOC single point with band energies (72 atoms, 12 k-points, bands at 9 k-points): 27 s on 16 vCPUs (AMD EPYC).", "Together these used 2.5 vCPU-hours."]}}